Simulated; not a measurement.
{"formula": "KYb(C2O4)2·4H2O", "space_group": "C2/c", "property": "a calculation that gave no result", "of": {"calculation": "harmonic phonons", "settings": {"functional": "r2SCAN", "listed": true}}, "method": {"name": "harmonic phonons, for the crystal as relaxed in r²SCAN+rVV10", "program": "dft"}, "notes": ["The remaining notes are on the crystal's structure and ground state.", "r²SCAN binds trivalent Yb too weakly, by about 0.6 eV for each Yb atom beyond its usual error, and divalent YbCl₂ by 0.4, in our tests against measurement. It also puts Yb's filled 4f levels too high, which narrows the gap of a compound of divalent Yb or closes it.", "Beside the open 4f shell of trivalent Ce, Eu or Yb, the gap in r²SCAN+rVV10 usually opens at the 4f levels, and was 4 to 8 times too narrow in our tests on five oxides.", "With spin–orbit coupling a gap in r²SCAN+rVV10 is usually too narrow, so it needn't be nearer the real one than the gap without.", "r²SCAN+rVV10 can choose the wrong magnetic order, or give one to a crystal that really has none."], "caution": "The crystal's structure or ground state is in some doubt; see the notes after the results.", "structure": {"cell": {"a": 15.271, "b": 8.665, "c": 11.238, "beta": 132.36}, "sites": [["K", "4e", 0, 0.1265, 0.25], ["Yb", "4e", 0, 0.6274, 0.25], ["H", "8f", 0.1052, 0.1499, 0.0963], ["H", "8f", 0.1743, 0.006, 0.6667], ["H", "8f", 0.2373, 0.2604, 0.6538], ["H", "8f", 0.2476, 0.3801, 0.417], ["C", "8f", 0.0127, 0.4188, 0.0357], ["C", "8f", 0.2272, 0.167, 0.9711], ["O", "8f", 0.0144, 0.3118, 0.9616], ["O", "8f", 0.0298, 0.4068, 0.1606], ["O", "8f", 0.1182, 0.1512, 0.8571], ["O", "8f", 0.1628, 0.0932, 0.1964], ["O", "8f", 0.1961, 0.1698, 0.5844], ["O", "8f", 0.196, 0.438, 0.9549]], "relaxed_in": "r²SCAN+rVV10", "starting_structure": "a measured one from the Crystallography Open Database"}, "ground_state": {"method": "r²SCAN+rVV10", "program": "dft", "energy_above_hull_meV_per_atom": 33, "magnetic_order": "antiferromagnetic", "kind_of_order_is_decided_in_this_method": false}, "notes_on_the_results": {"notes": ["It was stopped before it finished.", "The remaining notes are on the crystal's structure and ground state.", "The crystal's relaxation began in space group I4_1/a with 52 atoms in the primitive cell, and didn't keep that symmetry.", "The magnetic order is undecided, since the lowest states are too close to rank with confidence.", "The gap depends on the order: in r²SCAN+rVV10 and on the same k-points, another state, with a net moment of 1.0 μB per formula unit, has a gap that is 0.13 eV narrower."]}, "run_times": {"this_calculation": ["r²SCAN+rVV10 single point, 310 runs (spin-polarised): from 5.0 min to 1.9 h (both of those: 52 atoms, 48 k-points) on 16 vCPUs, summing to 211 h.", "r²SCAN+rVV10 single point, 6 runs (104 atoms, 24 k-points, spin-polarised): 20 to 54 min each on 32 vCPUs (Intel Xeon), summing to 3.3 h.", "r²SCAN+rVV10 single point, with its SCF unconverged, 153 runs (104 atoms, 24 k-points, spin-polarised): 32 min to 3.0 h each on 16 vCPUs, summing to 185 h.", "PBEsol+U single point, 2 runs (52 atoms, 18 k-points, spin-polarised): 31 to 61 s each on 16 vCPUs (Intel Xeon).", "PBEsol+U search for the lowest filling of the orbitals (52 atoms, 9 k-points, spin-polarised, light settings): 5.4 min on 4 vCPUs (Intel Xeon).", "Together these used 6440 vCPU-hours."]}}